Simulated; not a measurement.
{"formula": "LiYbO2", "space_group": "I4_1/amd", "property": "magnetic ground state among collinear orders", "method": {"name": "r²SCAN", "program": "dft", "known_error": "On compounds of Ce, Yb and the actinides in our tests, it told rightly whether a magnet has a net moment or is an antiferromagnet in 29 of 41, and gave moments to 30 of 43 that have no magnetic order."}, "notes": ["The moments are spins alone, and a site's is that within a sphere whose radius is about 0.4 of its atom's shortest bond.", "The values with spin–orbit coupling rest on a further run, with no atom moved and the spins started along c. All the others leave it out.", "A real form can lie above another if it is made at high pressure or temperature. DFT can also misrank two forms, as r²SCAN puts rutile above anatase, and hcp Co above bcc.", "r²SCAN binds trivalent Yb too weakly, by about 0.6 eV for each Yb atom beyond its usual error, and divalent YbCl₂ by 0.4, in our tests against measurement. It also puts Yb's filled 4f levels too high, which narrows the gap of a compound of divalent Yb or closes it.", "The ground state's two gaps alone don't show whether spin–orbit coupling has inverted the bands.", "Beside the open 4f shell of trivalent Ce, Eu or Yb, the gap in r²SCAN usually opens at the 4f levels, and was 4 to 8 times too narrow in our tests on five oxides.", "With spin–orbit coupling a gap in r²SCAN is usually too narrow, unless the bands are inverted, so it needn't be nearer the real one than the gap without."], "caution": "Some of these results are doubtful; see the notes after them.", "values": {"magnetic_order": "ferromagnetic", "kind_of_order_is_decided_in_this_method": false, "net_moment_μB_per_formula_unit": 1.0, "magnetisation_T": 0.24, "site_moments_μB": {"Yb": 0.94, "O": 0.03}, "with_spin_orbit": {"sizes_of_spin_moments_μB": {"Yb": 0.86}, "net_spin_moment_μB_per_formula_unit": 0.91}, "without_it_on_the_same_k_points": {"sizes_of_spin_moments_μB": {"Yb": 0.94}, "net_spin_moment_μB_per_formula_unit": 1.0}, "list_of_orders_from_another_structure_or_filling": [{"order": "spins opposed in 1/4 of the Yb–Yb pairs at 3.32 Å, half at 4.40 Å and half at 5.51 Å", "energy_meV_per_magnetic_atom": -126}, {"order": "spins opposed in half of the Yb–Yb pairs at 3.32 Å, all at 4.40 Å and half at 5.51 Å", "energy_meV_per_magnetic_atom": -119}, {"order": "spins opposed in 1/4 of the Yb–Yb pairs at 3.32 Å, half at 4.40 Å and 3/4 at 5.51 Å", "energy_meV_per_magnetic_atom": -116}, {"order": "parallel spins", "energy_meV_per_magnetic_atom": 0}]}, "measured": ["The measured magnetic order is antiferromagnetic, helical, with k = (0.384, ±0.384, 0), at 0.27 K, by neutron diffraction, on a polycrystal (Bordelon et al., arXiv:2009.04043, 2020).", "The measured ordered moment of its Yb atoms is 1.26 μB, at 0.27 K, by neutron diffraction, on a polycrystal (Bordelon et al., arXiv:2009.04043, 2020). In Yb the orbital moment adds to the spin and is the larger, so the measured moment can't be compared with a calculated spin, and any nearness of the two is chance.", "A real order can be non-collinear, or repeat over a longer distance than any of the few arrangements that are calculated.", "An ordered moment that is measured by neutrons includes the orbital part, and in an antiferromagnet is lowered by zero-point fluctuations of the spins, while a calculated one is the spin within a sphere.", "Measured: ordered moment 1.26 μB (tetragonal, stretched diamond Yb lattice, for Yb, 0.27 K, neutron powder diffraction)."], "structure": {"origin_choice": 2, "cell": {"a": 4.371, "c": 10.03}, "sites": [["Li", "4a", 0, 0.75, 0.125], ["Yb", "4b", 0, 0.25, 0.375], ["O", "8e", 0, 0.25, 0.1498]], "relaxed_in": "r²SCAN", "starting_structure": "a calculated one from the Materials Project"}, "ground_state": {"method": "r²SCAN", "program": "dft", "energy_above_hull_meV_per_atom": 14}, "notes_on_the_results": {"notes": ["By their coarse meshes of k-points, the list's energies can be several meV off.", "The crystal lies 14 meV per atom above another structure of this formula, one built by analogy with a form of LiDyO₂, in space group Pnma.", "The magnetic order is undecided, since no other order was obtained on this structure. The values are for the one that reached it. The pairs that O bridges at over 140° are Yb–O–Yb at 4.37 Å (167°).", "This is the lowest state found from 13 collinear starts. The list's distances and energies, per Yb, are from rougher runs with fewer k-points, on the structure to which parallel spins first relaxed. With the two compared states relaxed and with the full k-points, none of them lies lower. The list leaves out further states, from +18.9 up. In the list, the state at 0 is a metal.", "Parallel spins gain 141 meV per Yb by a distortion that changes the crystal's symmetry, to which an opposed start led. Much of that gain may come from another filling of the f orbitals, and not from the atoms' moves. No other order was obtained there, so none is compared with it.", "A distortion to a lower symmetry strains the crystal by up to 0.3% and shifts atoms by up to 0.06 Å, which is averaged out in the structure that is given.", "The list is from before parallel spins gained 141 meV per Yb, so its differences hold much of that gain, and aren't couplings of the spins."]}}